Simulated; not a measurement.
{"series": "Knocking an atom off a bare surface, along the normal (class: nitride)", "what_changes": "the material, its face and the atom", "about": "These values are gathered from the members' own records, and the series may have further members that aren't given here. A pair of members is compared in the methods that have both. The methods disagree on it if two put it in opposite orders, each by more than any stated margin, and it's otherwise too close to tell if one is within that margin. Signs are counted likewise. A percentage is null where the mean size is within the margin. Agreement between methods doesn't show that they're right.", "quantities": [{"quantity": "the least kick that takes it off, in eV", "methods_and_checks": ["Molecular dynamics in r²SCAN in VASP, on few k-points, with each threshold found to within 3%. Where surfaces are compared, each has one site, chosen for its few bonds to the host, and beside a foreign atom if any is. It needn't be the easiest site. A group's atoms all get the same velocity, and the threshold for a recoil of just one of them could be quite different. A sample was searched again in other functionals. Three thresholds in r²SCAN were checked against electron-beam damage. A threshold's largest part is the energy to free an atom, which was checked by 24 elements' cohesive energies, without zero-point or spin–orbit terms. In r²SCAN those are a mean of 0.36 eV (6%) off, and the differences between elements 0.51 eV (25%), of which 94% have the right sign. The three thresholds meet the marks that were set beforehand, and those differences miss theirs, of 20%. Neither check has a surface of this sort, so it's unchecked."], "members": [{"member": "bare AlN(10-10): Al from atom 84, with 3 bonds to N", "r²SCAN": 13.7}, {"member": "bare AlN(10-10): N from atom 90, with 3 bonds to Al", "note": "After a weaker kick it comes back while moving fast sideways, and might then bounce off.", "r²SCAN": 10.8}, {"member": "bare GaN(10-10): Ga from atom 84, with 3 bonds to N", "r²SCAN": 10.2}, {"member": "bare GaN(10-10): N from atom 90, with 3 bonds to Ga", "note": "After a weaker kick it comes back while moving fast sideways, and might then bounce off.", "r²SCAN": 7.96}]}, {"quantity": "the frozen removal energy, in eV", "methods_and_checks": ["In VASP, on few k-points. The energy to take the kicked atoms far away with every atom frozen, theirs and the slab's, as single points on the r²SCAN structure. The slab and the free atoms are each neutral, and each the lowest that a few starting spins led to. The other methods start from r²SCAN's electronic states, and only rVV10 has long-range dispersion. Nothing relaxes, so it's more than a desorption energy. It can't be measured."], "members": [{"member": "bare AlN(10-10): Al from atom 84, with 3 bonds to N", "r²SCAN": 11.73, "r²SCAN+rVV10": 11.9, "PBEsol": 11.94, "RPBE": 10.6, "HSE06": 11.79}, {"member": "bare AlN(10-10): N from atom 90, with 3 bonds to Al", "r²SCAN": 8.98, "r²SCAN+rVV10": 9.05, "PBEsol": 9.28, "RPBE": 8.42, "HSE06": 8.84}, {"member": "bare GaN(10-10): Ga from atom 84, with 3 bonds to N", "r²SCAN": 8.93, "r²SCAN+rVV10": 9.19, "PBEsol": 9.34, "RPBE": 7.7, "HSE06": 9.19}, {"member": "bare GaN(10-10): N from atom 90, with 3 bonds to Ga", "r²SCAN": 6.89, "r²SCAN+rVV10": 6.99, "PBEsol": 7.4, "RPBE": 6.42, "HSE06": 6.98}], "agreement": {"margin": 0.1, "all methods": {"on_each_member's_sign": {"agree": 4, "disagree": 0}, "on_each_pair's_order": {"agree": 5, "disagree": 1}}, "r²SCAN+rVV10 against r²SCAN": {"on_each_member's_sign": {"agree": 4, "disagree": 0}, "on_each_pair's_order": {"agree": 5, "disagree": 0, "too_close_to_tell": 1}, "mean_difference": 0.15, "mean_absolute_difference_as_percent_of_the_mean_size": 1.6, "mean_absolute_difference_in_changes_between_members_as_percent_of_their_mean_size": 4.4}, "PBEsol against r²SCAN": {"on_each_member's_sign": {"agree": 4, "disagree": 0}, "on_each_pair's_order": {"agree": 5, "disagree": 0, "too_close_to_tell": 1}, "mean_difference": 0.357, "mean_absolute_difference_as_percent_of_the_mean_size": 3.9, "mean_absolute_difference_in_changes_between_members_as_percent_of_their_mean_size": 6.9}, "RPBE against r²SCAN": {"on_each_member's_sign": {"agree": 4, "disagree": 0}, "on_each_pair's_order": {"agree": 5, "disagree": 0, "too_close_to_tell": 1}, "mean_difference": -0.848, "mean_absolute_difference_as_percent_of_the_mean_size": 9.3, "mean_absolute_difference_in_changes_between_members_as_percent_of_their_mean_size": 19.6}, "HSE06 against r²SCAN": {"on_each_member's_sign": {"agree": 4, "disagree": 0}, "on_each_pair's_order": {"agree": 5, "disagree": 0, "too_close_to_tell": 1}, "mean_difference": 0.0675, "mean_absolute_difference_as_percent_of_the_mean_size": 1.5, "mean_absolute_difference_in_changes_between_members_as_percent_of_their_mean_size": 8.4}}}]}